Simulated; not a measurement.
{"formula": "Sr2SiS8O28", "space_group": "P2_1/c", "property": "orbital make-up of the electronic states", "method": {"name": "r²SCAN, with Löwdin's projections of the states", "program": "our DFT code", "known_error": "In our tests on 61 crystals, our DFT code and VASP agreed within 0.05 eV on a centre and 1 point on a share nine times in ten, but another choice of orbitals often changes a share by 10 to 60% of itself, and typically moves a centre by 0.1 eV, or by 0.3 for an early metal's d and 0.7 for a metal's p."}, "notes": ["Our DFT code projects the states on free atoms' orbitals, made orthogonal by Löwdin's method, and our own script averages over energy, so counts and shares are approximate.", "A shell's centre is the mean energy of the middle 80% of its filled states, over all its element's atoms, and its marks are the means around their 10% and 90% points. Its count includes its share of the bonds, so a formally empty shell has one too.", "Energies are from the valence-band top, and states are counted down to −12 eV. A shell may have gaps between its marks, so its centre is a mean and needn't be a level. Weight in a distant band can pull a mark far out, and the centre too.", "The shares of the highest filled and the lowest empty state are means over any states that are degenerate with them. Those within 0.3 eV can differ, since a flatter band nearby can outweigh that state.", "The empty d shell of Sr is projected on for the shares, and not for the counts.", "The d shell of Sr is wide enough to take in part of the neighbours' states, so its weight in the filled states can be too high.", "The remaining notes are on the crystal's structure and ground state.", "The gap in r²SCAN is typically 20 to 30% too narrow, by our tests."], "caution": "Some of these results are doubtful; see the notes after them.", "structure": {"cell": {"a": 7.032, "b": 13.016, "c": 13.342, "beta": 114.25}, "sites": [["Sr", "4e", 0.3558, 0.1355, 0.6592], ["Si", "2a", 0, 0, 0], ["S", "4e", 0.1266, 0.716, 0.5874], ["S", "4e", 0.1838, 0.5294, 0.8935], ["S", "4e", 0.2612, 0.0829, 0.2257], ["S", "4e", 0.2735, 0.1469, 0.9403], ["O", "4e", 0.0374, 0.0461, 0.6586], ["O", "4e", 0.041, 0.7008, 0.013], ["O", "4e", 0.0409, 0.1866, 0.8607], ["O", "4e", 0.0808, 0.0221, 0.1424], ["O", "4e", 0.1348, 0.6192, 0.527], ["O", "4e", 0.2103, 0.0813, 0.3291], ["O", "4e", 0.2296, 0.058, 0.0008], ["O", "4e", 0.2452, 0.1892, 0.196], ["O", "4e", 0.2647, 0.0073, 0.5046], ["O", "4e", 0.308, 0.6049, 0.869], ["O", "4e", 0.3158, 0.7309, 0.682], ["O", "4e", 0.3577, 0.1133, 0.8657], ["O", "4e", 0.3791, 0.2271, 0.0156], ["O", "4e", 0.4553, 0.0323, 0.2482]], "relaxed_in": "r²SCAN", "starting_structure": "a calculated one from the Materials Project"}, "values": {"filled_shells": {"Si 3p": {"electrons_per_atom": 1.0, "centre_eV": -8.64, "lower_mark_eV": -10.4, "upper_mark_eV": -3.9}, "S 3p": {"electrons_per_atom": 1.3, "centre_eV": -6.63, "lower_mark_eV": -10.6, "upper_mark_eV": -3.2}, "O 2p": {"electrons_per_atom": 4.8, "centre_eV": -3.33, "lower_mark_eV": -7.5, "upper_mark_eV": -0.9}}, "shares_within_0.3_eV_of_the_valence_band_top_percent": {"O 2p": 99, "the rest": 1}, "shares_within_0.3_eV_of_the_conduction_band_bottom_percent": {"O 2p": 17, "S 3p": 3, "Sr 4d": 1, "the rest": 79}, "shares_of_the_highest_filled_state_percent": {"O 2p": 99, "the rest": 1}, "shares_of_the_lowest_empty_state_percent": {"O 2p": 14, "S 3p": 1, "Sr 4d": 1, "the rest": 84}}, "ground_state": {"method": "r²SCAN", "program": "our DFT code", "energy_above_hull_meV_per_atom": 0, "magnetic_order": "none"}, "notes_on_the_results": {"notes": ["What a shell has below the lowest energy that is counted, as in the 2s bands of N, O and F, is left out, so its count can be short. That limit may run through a band here, so the marks and centres of Si 3p and S 3p may depend on it.", "The rest of the states lies in shells that aren't named, such as most elements' outer s, or in no orbital, as between the atoms. At the conduction-band bottom it is so large that the named shells are a poor description. Most metals' empty p shells aren't projected on, so their neighbours' counts and shares take in part of that weight."]}, "run_times": {"this_property": ["Our DFT code, r²SCAN single point with density of states, 2 runs (78 atoms, 36 k-points, 200-point k-mesh for the density of states): 6.4 to 6.8 min each on 16 vCPUs (AMD EPYC).", "Of these, the runs added for the analysis of the shells (methods run: r²SCAN) used 1.8 vCPU-hours.", "Of these, the runs added for the analysis of the band edges (methods run: r²SCAN) used 1.7 vCPU-hours.", "A calculation may also rest on runs that weren't added for it."]}}